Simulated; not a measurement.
{"film": "amorphous Ga–Zn oxide (Ga:Zn = 5:1)", "defect": "one Cl in place of an O", "series": "Cl atoms in place of O in amorphous Ga–Zn oxide (Ga:Zn = 5:1), from site to site", "method": "Plane-wave PAW DFT in our DFT code, at the one k-point (¼, ¼, ¼) and at the film's own fixed lattice. r²SCAN found the structures, with the middle of a smooth cutoff at 330 eV in the searches and then at 540 eV. HSE06, DD-PBE0 and HISS are single points at those structures, at 510 eV. DD-PBE0 has 1/ε∞ = 0.309 of exact exchange, by the film's calculated ε∞, and HISS is a double range-separated hybrid. An even number of electrons was relaxed without spin, and then tested for a lower magnetic state in r²SCAN, but not in the hybrids. \"HSE06, relaxed\" is no single point, but has each structure converged again in HSE06. At each charge DFT relaxed starting structures about the site. Where a first round of those gave a form of the wanted sort, with an even number of electrons, a learned potential proposed more. The lowest form of that sort was taken, which needn't be the lowest in the cell. Where hops were searched, it then settled, step by step, into any lower minimum that it reaches with its charge kept, either over less than 0.2 eV or, if that minimum is no hop away, by a way no higher than its lowest hop. The film wasn't annealed about it. At +1 it's the ion Cl⁻ at the chosen O's site, or within 2.5 Å of it. At −1, r²SCAN searched for a form that traps two further electrons on metals, of which one lies within 4.2 Å of that site or of the ion. Where there is none, or the level (+1/−1) lies over the conduction edge, it's a shallow donor as far as this search shows, and any such trap is at most metastable. Its starts had the ion at or beside its site, so that form and level are for an ion that has had no time to diffuse away. Parting into a neutral vacancy and a distant ion is often lower, and is estimated apart, where both were calculated. That adds the vacancy's formation energy to that of the added ion that is its cell's lowest in r²SCAN, with no interaction or barrier. Charge 0 wasn't searched, since all three traps of one electron that we tested gave it to the band in a larger cell. A formation energy has the Fermi level at the same method's conduction edge, counts Cl from ½Cl₂ and O from ½O₂ at rest, and has Kumagai and Oba's correction for a charge's images. A level (q/q′) is the Fermi level at which those charges' lowest forms tie. Unless they say otherwise, levels are counted from the same method's conduction edge in the perfect cell, with its atoms at rest, so a positive one is in the band. The valence edge is that cell's highest filled level, and a level under it means that the holes would rather be in the band. Two charges' forms may lie at different places, and what is calculated from both then includes the energy of that move. The edges are from a 2×2×2 mesh through Γ. Electrons that spread over more than a quarter of the atoms are the band's, and give no value. Atoms' charges and spins, lengths and harmonic wavenumbers are r²SCAN's, the last with all but the defect's own atoms held. A free energy adds the ideal gases, those atoms' modes and an O₂'s spin states, less the chosen O's three modes for each O of the film that those atoms include or replace, and no other change in the film's vibrations or edges. To see whether the glass itself had relaxed, each of r²SCAN's forms was undone and relaxed, which can miss a gain. A form one hop away wasn't, and may include one. It's the end of a hop that was recorded, and others may end lower. In, Ga and Zn count as bonded to O, F or N within 2.65, 2.35 and 2.5 Å, and to Cl within 0.35 more. Two anions are bonded within 2.1 Å, or 2.3 with Cl. A metal's count of O leaves out an added O₂. Its bond to O is broken or made if it passes that length by 0.15 Å on both sides. Coordinates are in Å from the middle of the defect's anions, or from the O that has most of a lone hole, as are a form's distances to the chosen site and to other forms. The film's change leaves out any atom that is added or taken out, with its bonds.", "film's_making": "The film is modelled by 8 cubic, periodic and stoichiometric cells of 174 atoms, with no surface and no hydrogen of their own. A learned potential cooled each from a melt, at 10 K/ps from 1,900 to 700 K, at no pressure. r²SCAN relaxed the cells to zero pressure, though a cube keeps a shear stress of about 1 GPa, and aged them: it put a vacancy (neutral, and +2) or a proton at each O, or a hydride beside each metal atom, relaxed, undid that and relaxed again, and kept any form that was over 0.04 eV lower with no O–O or metal–metal bond. A wider search can still find lower ones. A sputtered or ALD film isn't made so, and its structure may differ.", "known_errors": "At 30 sites of ten such defects in three compositions, r²SCAN's search was repeated with up to twice the starts and other random shakes. Of their 55 forms, 51 kept their energy within 0.05 eV. The other four differed by 0.3 to 0.5 eV (20 to 35% of r²SCAN's mean gap), two each way, so a search can miss a lower form. The two that fell were among the five traps beside F or Cl, so the level (+1/−1) may well be too high, there by 0.15 eV. In cells four times as large, relaxed again in r²SCAN at the lower cutoff and with no new search, 55 formation energies moved by 0.13 eV, and 39 levels by 0.12 (root mean squares; both about 9% of that gap). Those of charged added O, of two holes and of two trapped electrons moved by up to 0.5. At the same structures, 16 r²SCAN levels differed in VASP by 0.04 eV, and 47 formation energies by 0.08 (root mean squares; 3 and 6% of that gap). At 15 sites this defect's formation energy at +1 was higher there, by 0.13 eV (9%) on average, for a reason that we haven't traced. From each method's conduction edge, 27 two-electron levels of added O, and of N, F or Cl in an O's place, lay on average 0.60 eV higher in r²SCAN than in the RPA with G₀W₀'s edge, and 0.42 higher in HSE06 (20 and 14% of G₀W₀'s gap). DD-PBE0's and HISS's differed from the RPA's by 2 and 4% of it (root mean squares).", "lab_check": "No energy or level of this defect in an amorphous film was compared with a measurement, so those and their trends with composition are unchecked. In crystals, the enthalpies of making ZnCl₂, GaCl₃ and InCl₃ from their metals' oxides and Cl₂, with O₂ given off, were compared with measured ones, at 298 K and with r²SCAN's harmonic modes. HSE06's were 0.06 eV off for each Cl (a root mean square; 25% of these small enthalpies), within our bar of 0.2 eV, r²SCAN's 28%, DD-PBE0's 24% and HISS's 9%. HSE06's changes between metals were off by 12% of the measured changes, within our bar of 50%. None has dispersion, which would lower these open crystals, so errors may cancel there. HSE06's gap of amorphous InGaZnO₄ is 21% under measured ones, and DD-PBE0's and HISS's are 8 to 9% over.", "cell": {"atoms": "Ga60 Zn12 O102", "side_Å": 12.77, "film's_density_g/cm³": 5.2}, "site": "cell 1, site 151 (Ga2Zn2), an O that was chosen at random, apart from its cell's others", "that_O_in_the_perfect_film": {"its_metals_(and_how_many_O_each_has)": "Ga at 1.90 Å (5 O), Ga at 1.92 Å (5 O), Zn at 2.01 Å (4 O), Zn at 2.12 Å (5 O)", "Bader_charge_e": -1.32, "electron's_potential_energy_over_the_mean_at_O_eV": -0.09, "atoms_within_3.5_Å_of_it_xyz": "O 0.00 0.00 0.00; Ga -1.84 -0.17 0.46; Ga -0.09 -0.67 -1.80; Zn 1.41 -0.28 1.41; Zn -0.01 2.05 0.54; O -1.97 -0.78 -1.44; O -1.23 1.23 2.02; O 1.60 0.12 -2.32; O -0.34 2.44 -1.39; O 1.32 1.63 1.91; O 0.55 -2.42 -1.61; O -2.14 -2.00 0.72; Ga 1.12 1.89 -2.39; O 2.34 -1.90 1.25; Ga 1.79 -2.77 -0.26; O -3.22 1.03 0.55; O 0.90 -0.59 3.32"}, "cell's_gap_eV": {"r²SCAN": 2.16, "HSE06": 3.38, "DD-PBE0": 4.69, "HISS": 4.34, "HSE06, relaxed": 3.43}, "calculated_static_permittivity_in_the_correction": 11.0, "charges": [{"charge": "+1", "starting_structures": "26", "it_is": "a chloride ion", "its_anions": [{"atom": "Cl", "its_metals_(and_how_many_O_each_has)": "Zn at 2.33 Å (4 O), Ga at 2.38 Å (4 O), Zn at 2.44 Å (4 O)", "Bader_charge_e": -0.66}], "from_the_chosen_site_Å": 0.32, "film's_change": {"furthest_move": "Ga by 1.01 Å", "move_over_0.5_Å": "1 Ga and 2 O", "bonds_broken": "1 Ga–O", "bonds_made": "1 Ga–O"}, "atoms_within_3.5_Å_xyz": "Cl 0.00 0.00 0.00; Zn 1.76 0.06 1.53; Ga -0.19 -0.62 -2.29; Zn -0.13 2.40 0.43; Ga -2.53 0.24 1.08; O -1.94 -0.84 -1.86; O -1.35 1.65 1.94; O 1.28 1.97 1.80; O -2.43 -1.56 0.68; O 1.46 0.34 -2.58; O 0.59 -2.25 -1.88; Ga 1.75 -2.42 -0.41; O -0.38 2.71 -1.51; O 2.41 -1.67 1.15; O -3.05 1.34 -0.23; O 0.95 -0.21 3.30; Ga 1.05 2.14 -2.53; O 0.32 -3.35 0.87", "its_own_atoms'_wavenumbers_cm⁻¹": [316, 218, 171], "formation_energy_eV": {"r²SCAN": 2.99, "HSE06": 3.4, "DD-PBE0": 3.94, "HISS": 3.92, "HSE06, relaxed": 3.42}, "of_which_the_images'_correction_in_r²SCAN_eV": 0.11, "to_add_for_a_free_energy_eV": {"against": "1 bar of Cl₂ and 0.2 bar of O₂", "100 °C": -0.04}}, {"charge": "−1", "starting_structures": "50, of which 24 shared their charge with a band, or had no bond to hold it", "it_is": "a chloride ion, with two electrons trapped near it", "its_anions": [{"atom": "Cl", "its_metals_(and_how_many_O_each_has)": "Ga at 2.20 Å (3 O), Zn at 2.36 Å (4 O), Zn at 2.78 Å (4 O)", "Bader_charge_e": -0.68}], "trapped_electrons": {"of_the_highest_filled_level": "Ga with 3 O has 23% (and gains 0.78 e), Ga with 4 O has 16% (and gains 0.46 e)", "closest_of_those_metals": "Ga–Ga at 2.33 Å, against 2.90 in the perfect film"}, "from_the_chosen_site_Å": 0.9, "film's_change": {"furthest_move": "O by 1.44 Å", "move_over_0.5_Å": "3 O, 2 Ga and 1 Zn", "bonds_broken": "4 Ga–O and 1 Zn–O", "bonds_made": "1 Ga–O"}, "atoms_within_3.5_Å_xyz": "Cl 0.00 0.00 0.00; Ga -2.10 0.17 -0.63; Zn 2.08 0.34 1.06; Zn 0.21 2.77 -0.12; Ga 0.15 0.03 -2.80; O -2.32 -1.63 -0.24; O -1.67 -0.12 -2.38; O -0.89 2.39 1.47; O 2.58 -1.37 0.46; O 1.65 2.22 1.10; O 1.24 0.11 2.81; O 0.78 -1.74 -2.46; Ga 2.04 -2.07 -1.12; Ga -1.22 -2.79 0.83; Ga 0.17 1.65 2.75; O 0.47 -3.17 0.25; O -3.00 1.63 -0.24; O -1.10 -2.05 2.51", "its_own_atoms'_wavenumbers_cm⁻¹": [379, 182, 128], "trapped_electrons'_Kohn–Sham_level_from_the_conduction_edge_eV": {"r²SCAN": -1.09, "HSE06": -1.87, "DD-PBE0": -3.04, "HISS": -2.57, "HSE06, relaxed": -1.84}, "formation_energy_eV": {"r²SCAN": 3.79, "HSE06": 3.69, "DD-PBE0": 3.16, "HISS": 3.4, "HSE06, relaxed": 3.67}, "of_which_the_images'_correction_in_r²SCAN_eV": 0.09, "to_add_for_a_free_energy_eV": {"against": "1 bar of Cl₂ and 0.2 bar of O₂"}}], "between_the_charges'_forms_in_r²SCAN_Å": {"+1 and −1": 0.7}, "levels_from_the_conduction_edge_eV": {"(+1/−1)": {"r²SCAN": 0.4, "HSE06": 0.15, "DD-PBE0": -0.39, "HISS": -0.26, "HSE06, relaxed": 0.12}}, "stablest_of_these_charges_at_the_conduction_edge,_before_any_hop": {"r²SCAN": "+1", "HSE06": "+1", "DD-PBE0": "−1", "HISS": "−1", "HSE06, relaxed": "+1"}, "those_methods_agree_on_it": false, "formation_energy_of_this_site's_bare_vacancy,_before_any_settling_elsewhere,_by_charge_eV": {"+2": {"r²SCAN": 5.2, "HSE06": 5.59, "DD-PBE0": 6.8, "HISS": 6.73, "HSE06, relaxed": 5.62}, "0": {"r²SCAN": 4.11, "HSE06": 3.89, "DD-PBE0": 3.99, "HISS": 4.15, "HSE06, relaxed": 3.89}}, "energy_of_filling_it_from_½Cl₂,_with_electrons_at_the_conduction_edge_eV": {"from charge 0 to +1": {"r²SCAN": -1.11, "HSE06": -0.5, "DD-PBE0": -0.05, "HISS": -0.23, "HSE06, relaxed": -0.47}, "from charge +2 to +1": {"r²SCAN": -2.21, "HSE06": -2.2, "DD-PBE0": -2.87, "HISS": -2.81, "HSE06, relaxed": -2.2}}, "if_it_parts_into_that_vacancy_and_a_distant_ion": {"added_ions_compared_in_this_cell": 1, "formation_energy_of_the_lowest_at_−1_eV": {"r²SCAN": -1.08, "HSE06": -1.0, "DD-PBE0": -1.67, "HISS": -1.66, "HSE06, relaxed": -1.02}, "its_sum_with_the_neutral_vacancy's_eV": {"r²SCAN": 3.03, "HSE06": 2.89, "DD-PBE0": 2.32, "HISS": 2.5, "HSE06, relaxed": 2.87}, "that_sum_over_the_searched_form_at_−1_eV": {"r²SCAN": -0.76, "HSE06": -0.8, "DD-PBE0": -0.83, "HISS": -0.9, "HSE06, relaxed": -0.8}, "level_(+1/−1)_with_that_sum,_from_the_conduction_edge_eV": {"r²SCAN": 0.02, "HSE06": -0.25, "DD-PBE0": -0.81, "HISS": -0.71, "HSE06, relaxed": -0.28}}, "notes": ["In r²SCAN, HSE06 and relaxed HSE06 it's a shallow donor here, unless the ion can leave its site behind, and this form at −1 is at most metastable."], "note_on_the_runs": "A run of rough relaxations has up to four, with the time of all and the steps of the longest.", "run_times": ["rough r²SCAN relaxations of a search, in our DFT code, 32 runs (174 atoms): 63 to 3,310 s each on 4 vCPUs (AMD EPYC, Intel Xeon).", "relaxations with a learned potential, and not DFT (174 atoms): 7 s on one shared H100.", "r²SCAN relaxation and single point, in our DFT code, 3 runs (174 atoms): 235 to 360 s each on 8 vCPUs (AMD EPYC, Intel Xeon).", "single points in HSE06, DD-PBE0, HISS, with the search for lower states, in our DFT code, 3 runs (174 atoms): 39 to 55 s each on one H100.", "HSE06 relaxation and single point, in our DFT code, 3 runs (174 atoms): 22 to 33 s each on one H100.", "r²SCAN force constants by finite differences, in our DFT code, 3 runs (174 atoms): 147 to 396 s each on 8 vCPUs (AMD EPYC, Intel Xeon).", "the molecule Cl₂ in each method, with its modes, in our DFT code (2 atoms): 144 s on 8 vCPUs (AMD EPYC).", "the molecule O₂ in each method, in our DFT code (2 atoms): 44 s on one H200.", "single points in r²SCAN, HSE06, DD-PBE0, HISS, with the search for lower states, in our DFT code (174 atoms): 123 s on one H100.", "single points in HSE06, with the search for lower states, in our DFT code (174 atoms): 44 s on one H100."]}